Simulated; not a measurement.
{"series": "Ions by the loss of Me from MCpMe2, in the gas", "what_changes": "the central atom, M", "about": "These values are gathered from the members' own records, and the series may have further members that aren't given here. A pair of members is compared in the methods that have both. The methods disagree on it if two put it in opposite orders, each by more than any stated margin, and it's otherwise too close to tell if one is within that margin. Signs are counted likewise. A percentage is null where the mean size is within the margin. Agreement between methods doesn't show that they're right.", "quantities": [{"quantity": "the threshold at 0 K of dissociative attachment, with the electron on what is lost, in eV", "methods_and_checks": ["A threshold is the least energy that an electron has to bring for the parts at rest, with no barrier or resonance calculated, and a negative one means that the step gives out energy. Single points in PySCF, in a triple-zeta basis with diffuse functions (quadruple zeta for CCSD(T)), on ωB97X-D3(BJ) structures, with a shared spin–orbit shift and, unless the value is vertical, zero-point energy. A member may never have been made. Each ion has the lowest form that any start reached. Other isomers weren't searched for, and may lie lower. Thresholds of attachment aren't checked against measurements."], "members": [{"member": "e⁻ + TiCpMe2 → TiCpMe + CH3⁻", "ωB97M-V": 2.44, "PBE0-D3(BJ)": 2.5, "r²SCAN-D4": 2.56, "B2GP-PLYP-D3(BJ)": 2.52, "CCSD(T)": 2.54}, {"member": "e⁻ + ZrCpMe2 → ZrCpMe + CH3⁻", "ωB97M-V": 3.0, "PBE0-D3(BJ)": 2.97, "r²SCAN-D4": 2.9, "B2GP-PLYP-D3(BJ)": 3.01, "CCSD(T)": 2.93}, {"member": "e⁻ + HfCpMe2 → HfCpMe + CH3⁻", "note": "In ωB97M-V, HfCpMe is a mixture of spins (⟨S²⟩ is 0.41, against 0.00 for a pure singlet), and no energy is corrected for that.", "ωB97M-V": 3.04, "PBE0-D3(BJ)": 3.19, "r²SCAN-D4": 3.19, "B2GP-PLYP-D3(BJ)": 3.18, "CCSD(T)": 3.02}, {"member": "e⁻ + MoCpMe2 → MoCpMe + CH3⁻", "note": "The doublet of MoCpMe2 lies too close to its quartet to be sure of its spin. ", "ωB97M-V": 2.31, "PBE0-D3(BJ)": 2.4, "r²SCAN-D4": 2.37, "B2GP-PLYP-D3(BJ)": 2.28, "CCSD(T)": 2.24}, {"member": "e⁻ + BCpMe2 → BCpMe + CH3⁻", "ωB97M-V": 4.02, "PBE0-D3(BJ)": 3.92, "r²SCAN-D4": 3.84, "B2GP-PLYP-D3(BJ)": 4.14, "CCSD(T)": 4.11}, {"member": "e⁻ + AlCpMe2 → AlCpMe + CH3⁻", "ωB97M-V": 3.34, "PBE0-D3(BJ)": 3.23, "r²SCAN-D4": 3.15, "B2GP-PLYP-D3(BJ)": 3.28, "CCSD(T)": 3.24}, {"member": "e⁻ + GaCpMe2 → GaCpMe + CH3⁻", "ωB97M-V": 3.06, "PBE0-D3(BJ)": 3.11, "r²SCAN-D4": 3.02, "B2GP-PLYP-D3(BJ)": 3.16, "CCSD(T)": 3.1}, {"member": "e⁻ + InCpMe2 → InCpMe + CH3⁻", "ωB97M-V": 2.5, "PBE0-D3(BJ)": 2.5, "r²SCAN-D4": 2.35, "B2GP-PLYP-D3(BJ)": 2.49, "CCSD(T)": 2.45}, {"member": "e⁻ + SiCpMe2 → SiCpMe + CH3⁻", "ωB97M-V": 1.96, "PBE0-D3(BJ)": 2.26, "r²SCAN-D4": 2.28, "B2GP-PLYP-D3(BJ)": 2.15, "CCSD(T)": 2.09}], "agreement": {"margin": 0.05, "all methods": {"on_each_member's_sign": {"agree": 9, "disagree": 0}, "on_each_pair's_order": {"agree": 31, "disagree": 2, "too_close_to_tell": 3}}, "PBE0-D3(BJ) against ωB97M-V": {"on_each_member's_sign": {"agree": 9, "disagree": 0}, "on_each_pair's_order": {"agree": 32, "disagree": 0, "too_close_to_tell": 4}, "mean_difference": 0.0456, "mean_absolute_difference_as_percent_of_the_mean_size": 3.5, "mean_absolute_difference_in_changes_between_members_as_percent_of_their_mean_size": 20.5}, "r²SCAN-D4 against ωB97M-V": {"on_each_member's_sign": {"agree": 9, "disagree": 0}, "on_each_pair's_order": {"agree": 31, "disagree": 1, "too_close_to_tell": 4}, "mean_difference": -0.00111, "mean_absolute_difference_as_percent_of_the_mean_size": 5.1, "mean_absolute_difference_in_changes_between_members_as_percent_of_their_mean_size": 28.5}, "B2GP-PLYP-D3(BJ) against ωB97M-V": {"on_each_member's_sign": {"agree": 9, "disagree": 0}, "on_each_pair's_order": {"agree": 33, "disagree": 0, "too_close_to_tell": 3}, "mean_difference": 0.06, "mean_absolute_difference_as_percent_of_the_mean_size": 2.9, "mean_absolute_difference_in_changes_between_members_as_percent_of_their_mean_size": 14.2}, "CCSD(T) against ωB97M-V": {"on_each_member's_sign": {"agree": 9, "disagree": 0}, "on_each_pair's_order": {"agree": 33, "disagree": 1, "too_close_to_tell": 2}, "mean_difference": 0.00556, "mean_absolute_difference_as_percent_of_the_mean_size": 2.6, "mean_absolute_difference_in_changes_between_members_as_percent_of_their_mean_size": 14.0}}}, {"quantity": "the threshold at 0 K of dissociative ionisation, in eV", "methods_and_checks": ["A threshold is the least energy that an electron has to bring for the parts at rest, with no barrier or resonance calculated, and a negative one means that the step gives out energy. Single points in PySCF, in a triple-zeta basis with diffuse functions (quadruple zeta for CCSD(T)), on ωB97X-D3(BJ) structures, with a shared spin–orbit shift and, unless the value is vertical, zero-point energy. A member may never have been made. Each ion has the lowest form that any start reached. Other isomers weren't searched for, and may lie lower. The check that follows covers only the members that are marked as within it. On 16 measured thresholds of dissociative ionisation (of halomethanes, three hydrides and three carbonyls), ωB97M-V is off by a mean of 0.25 eV (2.1%), which passes the limit of 3% that was set beforehand, as do its trends."], "members": [{"member": "e⁻ + TiCpMe2 → TiCpMe⁺ + CH3 + 2 e⁻", "ωB97M-V": 8.7, "PBE0-D3(BJ)": 8.58, "r²SCAN-D4": 8.54, "B2GP-PLYP-D3(BJ)": 8.67, "CCSD(T)": 8.86}, {"member": "e⁻ + ZrCpMe2 → ZrCpMe⁺ + CH3 + 2 e⁻", "ωB97M-V": 8.77, "PBE0-D3(BJ)": 8.63, "r²SCAN-D4": 8.54, "B2GP-PLYP-D3(BJ)": 8.72, "CCSD(T)": 8.81}, {"member": "e⁻ + HfCpMe2 → HfCpMe⁺ + CH3 + 2 e⁻", "ωB97M-V": 9.19, "PBE0-D3(BJ)": 9.03, "r²SCAN-D4": 8.98, "B2GP-PLYP-D3(BJ)": 9.1, "CCSD(T)": 9.18}, {"member": "e⁻ + MoCpMe2 → MoCpMe⁺ + CH3 + 2 e⁻", "note": "The doublet of MoCpMe2 lies too close to its quartet to be sure of its spin. ", "ωB97M-V": 8.52, "PBE0-D3(BJ)": 8.39, "r²SCAN-D4": 8.3, "B2GP-PLYP-D3(BJ)": 8.42, "CCSD(T)": 8.54}, {"member": "e⁻ + BCpMe2 → BCpMe⁺ (rearranged) + CH3 + 2 e⁻", "note": "BCpMe⁺ has 2 new B–C contacts at a bonding distance (1.74 Å). So this value isn't comparable with an intact ion's.", "ωB97M-V": 8.48, "PBE0-D3(BJ)": 8.38, "r²SCAN-D4": 8.39, "B2GP-PLYP-D3(BJ)": 8.57, "CCSD(T)": 8.64}, {"member": "e⁻ + GaCpMe2 → GaCpMe⁺ + CH3 + 2 e⁻", "ωB97M-V": 8.44, "PBE0-D3(BJ)": 8.4, "r²SCAN-D4": 8.37, "B2GP-PLYP-D3(BJ)": 8.44, "CCSD(T)": 8.51}, {"member": "e⁻ + InCpMe2 → InCpMe⁺ + CH3 + 2 e⁻", "ωB97M-V": 8.32, "PBE0-D3(BJ)": 8.27, "r²SCAN-D4": 8.21, "B2GP-PLYP-D3(BJ)": 8.28, "CCSD(T)": 8.34}, {"member": "e⁻ + SiCpMe2 → SiCpMe⁺ (rearranged) + CH3 + 2 e⁻", "note": "SiCpMe⁺ has 1 new Si–C contact at a bonding distance (2.10 Å). So this value isn't comparable with an intact ion's.", "ωB97M-V": 9.14, "PBE0-D3(BJ)": 9.15, "r²SCAN-D4": 9.07, "B2GP-PLYP-D3(BJ)": 9.24, "CCSD(T)": 9.35}], "agreement": {"margin": 0.05, "all methods": {"on_each_member's_sign": {"agree": 8, "disagree": 0}, "on_each_pair's_order": {"agree": 23, "disagree": 1, "too_close_to_tell": 4}}, "PBE0-D3(BJ) against ωB97M-V": {"on_each_member's_sign": {"agree": 8, "disagree": 0}, "on_each_pair's_order": {"agree": 23, "disagree": 0, "too_close_to_tell": 5}, "mean_difference": -0.0912, "mean_absolute_difference_as_percent_of_the_mean_size": 1.1, "mean_absolute_difference_in_changes_between_members_as_percent_of_their_mean_size": 18.3}, "r²SCAN-D4 against ωB97M-V": {"on_each_member's_sign": {"agree": 8, "disagree": 0}, "on_each_pair's_order": {"agree": 23, "disagree": 1, "too_close_to_tell": 4}, "mean_difference": -0.145, "mean_absolute_difference_as_percent_of_the_mean_size": 1.7, "mean_absolute_difference_in_changes_between_members_as_percent_of_their_mean_size": 21.4}, "B2GP-PLYP-D3(BJ) against ωB97M-V": {"on_each_member's_sign": {"agree": 8, "disagree": 0}, "on_each_pair's_order": {"agree": 23, "disagree": 0, "too_close_to_tell": 5}, "mean_difference": -0.015, "mean_absolute_difference_as_percent_of_the_mean_size": 0.7, "mean_absolute_difference_in_changes_between_members_as_percent_of_their_mean_size": 23.1}, "CCSD(T) against ωB97M-V": {"on_each_member's_sign": {"agree": 8, "disagree": 0}, "on_each_pair's_order": {"agree": 23, "disagree": 0, "too_close_to_tell": 5}, "mean_difference": 0.0837, "mean_absolute_difference_as_percent_of_the_mean_size": 1.0, "mean_absolute_difference_in_changes_between_members_as_percent_of_their_mean_size": 25.3}}}, {"quantity": "the threshold at 0 K of dissociative attachment, with the electron on what remains, in eV", "methods_and_checks": ["A threshold is the least energy that an electron has to bring for the parts at rest, with no barrier or resonance calculated, and a negative one means that the step gives out energy. Single points in PySCF, in a triple-zeta basis with diffuse functions (quadruple zeta for CCSD(T)), on ωB97X-D3(BJ) structures, with a shared spin–orbit shift and, unless the value is vertical, zero-point energy. A member may never have been made. Each ion has the lowest form that any start reached. Other isomers weren't searched for, and may lie lower. Thresholds of attachment aren't checked against measurements."], "members": [{"member": "e⁻ + TiCpMe2 → TiCpMe⁻ + CH3", "note": "The doublet of TiCpMe⁻ lies too close to its quartet to be sure of its spin.", "ωB97M-V": 2.35, "PBE0-D3(BJ)": 2.1, "r²SCAN-D4": 1.97, "B2GP-PLYP-D3(BJ)": 2.26, "CCSD(T)": 2.34}, {"member": "e⁻ + ZrCpMe2 → ZrCpMe⁻ + CH3", "note": "The methods disagree on the spin of ZrCpMe⁻: the doublet is lower in ωB97M-V, by up to 0.14 eV. The relaxed ZrCpMe⁻ is taken as the quartet in every method.", "ωB97M-V": 2.68, "PBE0-D3(BJ)": 2.35, "r²SCAN-D4": 2.18, "B2GP-PLYP-D3(BJ)": 2.56, "CCSD(T)": 2.48}, {"member": "e⁻ + HfCpMe2 → HfCpMe⁻ + CH3", "note": "In the reference determinant of B2GP-PLYP-D3(BJ), HfCpMe⁻ is a mixture of spins (⟨S²⟩ is 0.98, against 0.75 for a pure doublet), which makes B2GP-PLYP-D3(BJ) less sure.", "ωB97M-V": 2.75, "PBE0-D3(BJ)": 2.71, "r²SCAN-D4": 2.6, "B2GP-PLYP-D3(BJ)": 2.71, "CCSD(T)": 2.51}, {"member": "e⁻ + MoCpMe2 → MoCpMe⁻ + CH3", "note": "The doublet of MoCpMe2 lies too close to its quartet to be sure of its spin. Its own record has more doubts.", "ωB97M-V": 1.84, "PBE0-D3(BJ)": 1.96, "r²SCAN-D4": 1.82, "B2GP-PLYP-D3(BJ)": 1.59, "CCSD(T)": 1.62}, {"member": "e⁻ + BCpMe2 → BCpMe⁻ + CH3", "ωB97M-V": 2.97, "PBE0-D3(BJ)": 2.86, "r²SCAN-D4": 2.79, "B2GP-PLYP-D3(BJ)": 3.03, "CCSD(T)": 2.93}, {"member": "e⁻ + GaCpMe2 → GaCpMe⁻ (rearranged) + CH3", "note": "GaCpMe⁻ has 3 stretched or broken Ga–C bonds (3.01, 3.09, 3.33 Å). So this value isn't comparable with an intact ion's.", "ωB97M-V": 1.44, "PBE0-D3(BJ)": 1.49, "r²SCAN-D4": 1.37, "B2GP-PLYP-D3(BJ)": 1.46, "CCSD(T)": 1.46}, {"member": "e⁻ + InCpMe2 → InCpMe⁻ (rearranged) + CH3", "note": "InCpMe⁻ has 3 stretched or broken In–C bonds (3.13, 3.21, 3.43 Å). So this value isn't comparable with an intact ion's.", "ωB97M-V": 0.74, "PBE0-D3(BJ)": 0.71, "r²SCAN-D4": 0.54, "B2GP-PLYP-D3(BJ)": 0.62, "CCSD(T)": 0.65}, {"member": "e⁻ + SiCpMe2 → SiCpMe⁻ (rearranged) + CH3", "note": "SiCpMe⁻ has 1 stretched or broken Si–C bond (2.87 Å). So this value isn't comparable with an intact ion's.", "ωB97M-V": 1.82, "PBE0-D3(BJ)": 1.83, "r²SCAN-D4": 1.68, "B2GP-PLYP-D3(BJ)": 1.81, "CCSD(T)": 1.78}], "agreement": {"margin": 0.05, "all methods": {"on_each_member's_sign": {"agree": 8, "disagree": 0}, "on_each_pair's_order": {"agree": 26, "disagree": 1, "too_close_to_tell": 1}}, "PBE0-D3(BJ) against ωB97M-V": {"on_each_member's_sign": {"agree": 8, "disagree": 0}, "on_each_pair's_order": {"agree": 27, "disagree": 0, "too_close_to_tell": 1}, "mean_difference": -0.0725, "mean_absolute_difference_as_percent_of_the_mean_size": 5.7, "mean_absolute_difference_in_changes_between_members_as_percent_of_their_mean_size": 19.9}, "r²SCAN-D4 against ωB97M-V": {"on_each_member's_sign": {"agree": 8, "disagree": 0}, "on_each_pair's_order": {"agree": 27, "disagree": 0, "too_close_to_tell": 1}, "mean_difference": -0.205, "mean_absolute_difference_as_percent_of_the_mean_size": 9.9, "mean_absolute_difference_in_changes_between_members_as_percent_of_their_mean_size": 20.3}, "B2GP-PLYP-D3(BJ) against ωB97M-V": {"on_each_member's_sign": {"agree": 8, "disagree": 0}, "on_each_pair's_order": {"agree": 27, "disagree": 0, "too_close_to_tell": 1}, "mean_difference": -0.0688, "mean_absolute_difference_as_percent_of_the_mean_size": 4.3, "mean_absolute_difference_in_changes_between_members_as_percent_of_their_mean_size": 12.9}, "CCSD(T) against ωB97M-V": {"on_each_member's_sign": {"agree": 8, "disagree": 0}, "on_each_pair's_order": {"agree": 26, "disagree": 0, "too_close_to_tell": 2}, "mean_difference": -0.103, "mean_absolute_difference_as_percent_of_the_mean_size": 5.2, "mean_absolute_difference_in_changes_between_members_as_percent_of_their_mean_size": 13.5}}}]}